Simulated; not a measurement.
{"formula": "Ba4BiAsO", "space_group": "I4mm", "property": "Seebeck coefficient against doping and temperature", "of": {"carriers": "holes"}, "method": {"name": "Boltzmann equation at a constant relaxation time, on r²SCAN's bands with spin–orbit coupling and without rVV10", "program": "The DFT code and BoltzTraP2 26.3.1", "known_error": "In our tests on 18 doped crystals with gaps under 1 eV in r²SCAN, it missed 76 measured coefficients by 24 μV/K in the median, and nine in ten by under 100. Our checks add no k-points between the lines that a note describes, so a value can occasionally be off by several times what they show, above all where many bands cross near an edge, as in a supercell."}, "notes": ["Each mass is that of one parabolic band with as many holes and the same conductivity or Seebeck coefficient. Those are of the holes alone, and count the undoped crystal's own among them.", "The values without an axis are for grains of all orientations side by side.", "While one sign of carrier conducts, the coefficient depends on how the relaxation time changes with energy, and not on its length. The second set of values has scattering in proportion to the density of states, which in doped crystals missed measurements by more, nearly always falling short, and sometimes had the wrong sign.", "The highest power factor is sought among the dopings of 10¹⁷ to 10²¹ per cm³ that give the coefficient the carriers' own sign, and leave the Fermi level within 0.5 eV of the gap.", "Doping only moves the Fermi level in the static crystal's bands, which is crude at 10²¹ per cm³. Phonon drag and polarons are left out, and whether the crystal can be so doped or so heated isn't calculated.", "The remaining notes are on the crystal's structure and ground state.", "The ground state's two gaps alone don't show whether spin–orbit coupling has inverted the bands.", "Without spin–orbit coupling, the gap in r²SCAN+rVV10 of a compound of Pb, Bi or Po can be far wider than the real one, as it is in PbTe and Bi₂Te₃.", "With spin–orbit coupling a gap in r²SCAN+rVV10 is usually too narrow, unless the bands are inverted, so it needn't be nearer the real one than the gap without."], "caution": "Some of these results are doubtful; see the notes after them.", "structure": {"cell": {"a": 5.169, "c": 18.385}, "sites": [["Ba", "2a", 0, 0, 0], ["Ba", "2a", 0, 0, 0.3566], ["Ba", "4b", 0, 0.5, 0.1608], ["Bi", "2a", 0, 0, 0.8048], ["As", "2a", 0, 0, 0.5341], ["O", "2a", 0, 0, 0.1395]], "relaxed_in": "r²SCAN+rVV10", "starting_structure": "a calculated one, made by putting other elements into a structure from the Materials Project or the Crystallography Open Database and relaxing it with the learned potential PET-OMat"}, "values": {"net_doping_per_cm3": [1e+18, 1e+19, 1e+20, 1e+21], "seebeck_coefficient_microvolt_per_K": {"300 K": [358, 176, 60, 20], "600 K": [451, 272, 113, 47], "900 K": [119, 319, 163, 72]}, "seebeck_coefficient_with_scattering_by_density_of_states_microvolt_per_K": {"300 K": [296, 116, 10, -36], "600 K": [373, 196, 40, -44], "900 K": [39, 233, 78, -39]}, "seebeck_coefficient_by_axis_microvolt_per_K": {"a": {"300 K": [359, 177, 62, 16], "600 K": [453, 273, 115, 43], "900 K": [128, 321, 163, 68]}, "c": {"300 K": [352, 167, 24, 93], "600 K": [416, 243, 77, 122], "900 K": [-23, 284, 152, 138]}}, "conductivity_over_relaxation_time_1e18_per_ohm_m_s": {"300 K": [0.097, 0.91, 6.2, 19], "600 K": [0.075, 0.71, 5.3, 19], "900 K": [0.15, 0.55, 4.3, 18]}, "conductivity_over_relaxation_time_by_axis_1e18_per_ohm_m_s": {"a": {"300 K": [0.14, 1.3, 8.9, 27], "600 K": [0.11, 1.0, 7.7, 27], "900 K": [0.22, 0.78, 6.2, 26]}, "c": {"300 K": [0.017, 0.16, 0.79, 2.9], "600 K": [0.012, 0.11, 0.63, 2.9], "900 K": [0.027, 0.075, 0.51, 2.8]}}, "undoped_seebeck_coefficient_microvolt_per_K": {"300 K": -26, "600 K": -34, "900 K": -45}, "undoped_seebeck_coefficient_with_scattering_by_density_of_states_microvolt_per_K": {"300 K": -135, "600 K": -108, "900 K": -91}, "undoped_seebeck_coefficient_by_axis_microvolt_per_K": {"a": {"300 K": -8, "600 K": -21, "900 K": -36}, "c": {"300 K": -250, "600 K": -205, "900 K": -171}}, "undoped_conductivity_over_relaxation_time_1e18_per_ohm_m_s": {"300 K": 3.1e-05, "600 K": 0.015, "900 K": 0.15}, "undoped_conductivity_over_relaxation_time_by_axis_1e18_per_ohm_m_s": {"a": {"300 K": 4.3e-05, "600 K": 0.021, "900 K": 0.21}, "c": {"300 K": 6.9e-06, "600 K": 0.0032, "900 K": 0.029}}, "undoped_carriers_of_each_sign_per_cm3": {"300 K": 150000000000000.0, "600 K": 9.4e+16, "900 K": 1.2e+18}, "fermi_level_below_the_valence_band_top_eV": {"300 K": [-0.04, 0.03, 0.16, 0.45], "600 K": [-0.15, -0.03, 0.14, 0.43], "900 K": [-0.25, -0.11, 0.09, 0.4]}, "conductivity_mass_in_electron_masses": {"300 K": [0.29, 0.31, 0.46, 1.5], "600 K": [0.38, 0.4, 0.53, 1.5], "900 K": [0.52, 0.53, 0.65, 1.5]}, "seebeck_mass_in_electron_masses": {"300 K": [0.35, 0.36, 0.44, 0.67], "600 K": [0.4, 0.41, 0.45, 0.79], "900 K": [0.45, 0.46, 0.5, 0.82]}, "highest_power_factor_over_relaxation_time_1e10_W_per_m_K2_s": {"300 K": 3.0, "600 K": 7.3, "900 K": 11}, "doping_at_that_power_factor_per_cm3": {"300 K": 2e+19, "600 K": 5e+19, "900 K": 1e+20}, "seebeck_coefficient_at_that_power_factor_microvolt_per_K": {"300 K": 136, "600 K": 152, "900 K": 158}, "gap_of_these_bands_eV": 0.54}, "ground_state": {"method": "r²SCAN+rVV10", "program": "dft", "energy_above_hull_meV_per_atom": 0, "magnetic_order": "none"}, "notes_on_the_results": {"notes": ["The undoped crystal's own electrons and holes change the coefficient by 10 μV/K or more up to 10¹⁸ per cm³ at 600 K and up to 10¹⁹ at 900 K, and the second set's often at heavier doping and lower temperature too. Those values hang on the gap, and on giving electrons and holes the same relaxation time. r²SCAN usually makes a gap too narrow. HSE06 gives these bands a gap of 0.70 eV.", "The bands have a gap of 0.54 eV, against a gap of 0.91 eV without spin–orbit coupling.", "Within 0.3 eV of their top, the valence bands have maxima at the zone-boundary point k = (0, 0, 1) (one valley). Here k is in the reciprocal axes of the conventional cell. Valleys with a barrier of under 15 meV between them count as one. Where two bands cross, the interpolation can make the crossing look like a valley.", "The sums count the calculated bands' states within 1.2 eV of the band edges, with BoltzTraP2's limit on the Fermi function's argument (fd._FD_XMAX) set to 60. For the second set, our script finds the mean squared velocity at each energy in bins of 0.005 meV, on up to eight randomly shifted k-meshes.", "BoltzTraP2 interpolated the bands from 157 k-points that symmetry leaves distinct, and misses further points near the edges by about 1 meV. The crystal's lattice planes lie up to 9.2 Å apart, so each k-point near a band edge was put on a line of 12 across the zone, at right angles to those planes. As a check, the sums were repeated with lines of half as many, and with a Fourier series that is smoother from one line to the next, each time with other random shifts. That changes the given tables of Seebeck coefficients and conductivities by 3% or less, with a coefficient's size taken as at least 86 μV/K and at most 500.", "The undoped values hang on the gap, and the coefficient above all on the assumption that electrons and holes have the same relaxation time. At 300 and 600 K they hold only for a perfect crystal, since a real one's defects can outnumber so few carriers."]}, "run_times": {"this_property": ["r²SCAN single point, 2 runs (7 atoms): 7 s (75 k-points) and 9 s (147 k-points) on 4 vCPUs (Intel Xeon 6975P-C).", "r²SCAN single point with band energies, 2 runs (7 atoms, 100 k-points): 9 s (bands at 3 k-points) and 23 s (bands at 61 k-points) on 4 vCPUs (Intel Xeon 6975P-C).", "r²SCAN+SOC single point with band energies, 3 runs (7 atoms, 72 k-points): from 11 s (bands at 20 k-points) to 20 s (bands at 43 k-points) on 16 vCPUs, summing to 45 s.", "r²SCAN+SOC single point with band energies (7 atoms, 72 k-points, bands at 7 k-points): 40 s on 4 vCPUs (Intel Xeon).", "r²SCAN+SOC single point with band energies (7 atoms, 72 k-points, bands at 89 k-points): 2.2 min on 4 vCPUs (Intel Xeon).", "BoltzTraP2, band interpolation and Boltzmann transport, 3 runs (7 atoms, 18 bands): from 31 s (115 irreducible k-points) to 42 s (157 irreducible k-points) on 4 vCPUs (AMD EPYC), summing to 1.7 min.", "BoltzTraP2, band interpolation and search for valleys (7 atoms, 18 bands, 74 irreducible k-points): 4 s on 4 vCPUs (AMD EPYC).", "Together these used 34 vCPU-minutes."]}}